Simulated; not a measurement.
{"formula": "Na4AuPu3S8", "space_group": "C2/m", "property": "Mössbauer parameters", "of": {"nucleus": "197Au"}, "method": {"name": "r²SCAN", "program": "dft", "known_error": "Those of linear gold(I) were 11 to 38% too small, and those of square-planar gold(III) up to 1.9 mm/s off, most of all where the measured one is near zero. These runs use the DFT code's usual PAW data, as the ground state did."}, "notes": ["The hyperfine field rests on the calculated magnetic order, leaves out its orbital and dipolar parts, which can be as large, and isn't given as a value. It has hardly been tested at this nucleus, and may be several times off.", "Spin–orbit coupling is left out, which can move the gradients at and beside Au and Pu. In our tests it moved some heavy elements' by next to nothing, and Bi's in Bi₂Se₃ by over half.", "The gradients are those of the magnetic state, whose order, uneven filling of the orbitals or slight distortion can give a site a gradient or an asymmetry that the structure's symmetry forbids.", "The line was fitted to shifts from −1.47 to +2.45 mm/s, so one outside that range may be further off.", "The remaining notes are on the crystal's structure and ground state.", "A partly filled 5f shell has several states in r²SCAN, and a calculation can end in one that is up to 0.1 eV per atom above the lowest, with another gap and another ranking of the magnetic orders.", "r²SCAN puts the filled 5f levels of plutonium too high and the empty ones too low, which can close a gap, and then makes its magnetic order unreliable.", "r²SCAN can give a metal moments that are too large, or that the real one lacks, and can choose the wrong order."], "caution": "The crystal's structure or ground state is in some doubt; see the notes after the results.", "values": {"sites": {"Au": {"isomer_shift_mm_per_s": null, "quadrupole_splitting_mm_per_s": 0.73, "Vzz_1e21_V_per_m2": 6.68, "asymmetry": 0.39, "Vzz_axis": "at 90° to its shortest bond (to S)", "contact_hyperfine_field_T": null}}}, "structure": {"cell": {"a": 14.239, "b": 7.827, "c": 7.988, "beta": 123.65}, "sites": [["Na", "2a", 0, 0, 0], ["Na", "2b", 0, 0.5, 0], ["Na", "4e", 0.25, 0.25, 0], ["Au", "2c", 0, 0, 0.5], ["Pu", "2d", 0, 0.5, 0.5], ["Pu", "4f", 0.25, 0.25, 0.5], ["S", "4i", 0.2623, 0, 0.2699], ["S", "4i", 0.2743, 0, 0.7574], ["S", "8j", 0.013, 0.2291, 0.2898]], "relaxed_in": "r²SCAN", "starting_structure": "a calculated one from the Alexandria database"}, "ground_state": {"method": "r²SCAN", "program": "dft", "energy_above_hull_meV_per_atom": 65, "magnetic_order": "ferromagnetic", "kind_of_order_is_decided_in_this_method": false}, "notes_on_the_results": {"notes": ["The parameters are for atoms at rest. Velocities are for the γ ray of 77.3 keV. The splitting has the sign of eQVzz, for the ground level's tabulated quadrupole moment Q of +547 mb (Stone, IAEA, INDC(NDS)-0833, 2021).", "At Au the isomer shift comes out as −1.56 mm/s.", "At Au the calculation gives a contact hyperfine field of +86.4 T, counted as positive along the crystal's net spin moment.", "By Löwdin's projections in the DFT code, Au's d orbitals hold 9.53 electrons, and dxy + dx²−y² − (dxz + dyz)/2 − dz² is −0.32, with z along the axis of Vzz. These counts move charge from anions to cations, so they compare only between sites with like neighbours, and to about 0.03 electron. A positive imbalance makes Vzz more positive, but uneven p orbitals, which aren't counted, often outweigh it.", "The isomer shift is against a source in Pt, from the density at the nucleus by a straight line that is fitted to the measured shifts of 12 sites. It misses those by nearly a fifth of their range, so the shift isn't given as a value.", "The remaining notes are on the crystal's structure and ground state.", "The ground state's moments on plutonium are the spins alone, without the orbital moments that spin–orbit coupling brings. The real moments on plutonium, and their order, may be quite different, or they may vanish.", "The magnetic order is undecided, since the lowest states are too close to rank with confidence.", "Spin–orbit coupling takes the ground state's density of states at the Fermi level from 0.35 to 0.47 per eV per atom."]}, "run_times": {"this_property": ["r²SCAN single point with electric field gradients (16 atoms, 8×8×8 k-mesh, spin-polarised): 5.3 min on 16 vCPUs (Intel Xeon).", "r²SCAN single point with electric field gradients on a coarser k-mesh as a check (16 atoms, 245 k-points, spin-polarised): 86 s on 16 vCPUs (Intel Xeon).", "r²SCAN single point (16 atoms, 576 k-points, spin-polarised): 7.6 min on 32 vCPUs (Intel Xeon).", "Together these used 5.8 vCPU-hours."]}}